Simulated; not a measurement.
{"formula": "BaAg2TeSe4", "space_group": "I222", "property": "electric field gradients and quadrupole couplings", "method": {"name": "r²SCAN+rVV10", "program": "dft", "known_error": "These runs use's own PAW data, which differ from the ground state's."}, "notes": ["The gradients are for atoms at rest. Vzz is the tensor's principal value of largest size. A coupling is the size of eQVzz/h, for the isotope's tabulated quadrupole moment Q (Stone, IAEA, INDC(NDS)-0833, 2021).", "Spin–orbit coupling is left out, which can move the gradients at and beside Te. In our tests it moved some heavy elements' by next to nothing, and Bi's in Bi₂Se₃ by over half.", "The remaining notes are on the crystal's structure and ground state.", "r²SCAN+rVV10 puts Cu's and Ag's filled d levels too high, so such a compound's gap is typically 0.6 to 1.1 eV too narrow, and can close."], "caution": "Some of these results are doubtful; see the notes after them.", "structure": {"cell": {"a": 7.12, "b": 7.593, "c": 8.395}, "sites": [["Ag", "4i", 0, 0, 0.321], ["Ba", "2b", 0.5, 0, 0], ["Te", "2d", 0, 0.5, 0], ["Se", "8k", 0.2152, 0.293, 0.1879]], "relaxed_in": "r²SCAN+rVV10", "starting_structure": "a calculated one from the Alexandria database"}, "values": {"sites": {"Ag": {"Vzz_1e21_V_per_m2": -13.0, "asymmetry": 0.47}, "Ba": {"Vzz_1e21_V_per_m2": -2.11, "asymmetry": 0.94, "Vzz_axis": "along c", "isotope": "137Ba", "quadrupole_coupling_size_MHz": 12.0, "highest_NQR_line_MHz": 6.86}, "Te": {"Vzz_1e21_V_per_m2": -3.08, "asymmetry": 0.82}, "Se": {"Vzz_1e21_V_per_m2": 26.7, "asymmetry": 0.86}}}, "ground_state": {"method": "r²SCAN+rVV10", "program": "dft", "energy_above_hull_meV_per_atom": 126, "magnetic_order": "none"}, "notes_on_the_results": {"notes": ["At Ag, Te and Se, a coarser mesh of k-points may change the gradient by up to a quarter, or by 0.04 × 10²¹ V/m² where it is small.", "Where the asymmetry is near 1, Vzz's sign and axis say little."]}, "run_times": {"this_property": ["r²SCAN+rVV10 single point with electric field gradients (8 atoms, 12×12×12 k-mesh): 4.1 min on 4 vCPUs (Intel Xeon).", "r²SCAN+rVV10 single point with electric field gradients on a coarser k-mesh as a check (8 atoms, 864 k-points): 81 s on 4 vCPUs (Intel Xeon).", "Together these used 22 vCPU-minutes."]}}